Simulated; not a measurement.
{"formula": "Pb2V2O7", "space_group": "P2_1/c", "property": "orbital make-up of the electronic states", "method": {"name": "r²SCAN, with Löwdin's projections of the states", "program": "our DFT code", "known_error": "In our tests on 61 crystals, our DFT code and VASP agreed within 0.05 eV on a centre and 1 point on a share nine times in ten, but another choice of orbitals often changes a share by 10 to 60% of itself, and typically moves a centre by 0.1 eV, or by 0.3 for an early metal's d and 0.7 for a metal's p."}, "notes": ["Our DFT code projects the states on free atoms' orbitals, made orthogonal by Löwdin's method, and our own script averages over energy, so counts and shares are approximate.", "A shell's centre is the mean energy of the middle 80% of its filled states, over all its element's atoms, and its marks are the means around their 10% and 90% points. Its count includes its share of the bonds, so a formally empty shell has one too.", "What a shell has below the lowest energy that is counted, as in the 2s bands of N, O and F, is left out, so its count can be short.", "Energies are from the valence-band top, and states are counted down to −12 eV, or −17 for Pb 6s. A shell may have gaps between its marks, so its centre is a mean and needn't be a level. Weight in a distant band can pull a mark far out, and the centre too.", "The shares of the highest filled and the lowest empty state are means over any states that are degenerate with them. Those within 0.3 eV can differ, since a flatter band nearby can outweigh that state.", "The rest of the states lies in shells that aren't named, such as most elements' outer s, or in no orbital, as between the atoms. Most metals' empty p shells aren't projected on, so their neighbours' counts and shares take in part of that weight.", "These states are calculated without spin–orbit coupling, which would split Pb 6p.", "The remaining notes are on the crystal's structure and ground state.", "In our tests on thirteen oxides of pentavalent V, the gap in r²SCAN was from 13% narrower than the measured one to 30% wider, and more often wider."], "structure": {"cell": {"a": 7.126, "b": 7.177, "c": 13.462, "beta": 106.56}, "sites": [["Pb", "4e", 0.0541, 0.0944, 0.3686], ["Pb", "4e", 0.3314, 0.1817, 0.1572], ["V", "4e", 0.2034, 0.5601, 0.3908], ["V", "4e", 0.3837, 0.6793, 0.0844], ["O", "4e", 0.0019, 0.1921, 0.1604], ["O", "4e", 0.1544, 0.1211, 0.9603], ["O", "4e", 0.2151, 0.5023, 0.0485], ["O", "4e", 0.2736, 0.02, 0.7915], ["O", "4e", 0.2956, 0.673, 0.6559], ["O", "4e", 0.399, 0.09, 0.3464], ["O", "4e", 0.399, 0.7018, 0.4697]], "relaxed_in": "r²SCAN", "starting_structure": "a measured one from the Crystallography Open Database"}, "values": {"filled_shells": {"Pb 6s": {"electrons_per_atom": 1.9, "centre_eV": -4.95, "lower_mark_eV": -6.7, "upper_mark_eV": -0.4}, "Pb 6p": {"electrons_per_atom": 0.8, "centre_eV": -3.12, "lower_mark_eV": -4.2, "upper_mark_eV": -1.0}, "V 3d": {"electrons_per_atom": 3.0, "centre_eV": -3.23, "lower_mark_eV": -4.4, "upper_mark_eV": -1.6}, "O 2p": {"electrons_per_atom": 4.8, "centre_eV": -2.29, "lower_mark_eV": -4.3, "upper_mark_eV": -0.7}}, "shares_within_0.3_eV_of_the_valence_band_top_percent": {"O 2p": 68, "Pb 6s": 21, "V 3d": 6, "Pb 6p": 3, "the rest": 2}, "shares_within_0.3_eV_of_the_conduction_band_bottom_percent": {"V 3d": 71, "O 2p": 18, "Pb 6p": 9, "the rest": 3}, "shares_of_the_highest_filled_state_percent": {"O 2p": 66, "Pb 6s": 23, "V 3d": 5, "Pb 6p": 4, "the rest": 2}, "shares_of_the_lowest_empty_state_percent": {"V 3d": 73, "Pb 6p": 12, "O 2p": 12, "the rest": 3}}, "ground_state": {"method": "r²SCAN", "program": "our DFT code", "energy_above_hull_meV_per_atom": 0, "magnetic_order": "none"}, "run_times": {"this_property": ["Our DFT code, r²SCAN single point with density of states (44 atoms, 48 k-points, 320-point k-mesh for the density of states): 5.7 min on 16 vCPUs (AMD EPYC)."]}}